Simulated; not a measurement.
{"formula": "TiRhGa5", "space_group": "P4/mmm", "property": "optical response and colour of a metal", "method": {"name": "r²SCAN", "program": "dft", "known_error": "In our tests on 21 metals, its reflectance near 633 nm missed the measured one by 4 percentage points in the median, but by 19 to 28 in copper, TiN and AuAl₂, and in an earlier test by 38 in VN."}, "notes": ["The spectrum is that of independent particles, without local fields or spin–orbit coupling. The free electrons' damping isn't calculated, but taken as 0.1 eV. The transitions between bands are smeared by 0.1 eV, and their lifetimes, which would smooth peaks and dips, are left out.", "A reflectance is a flat surface's at normal incidence, and the colour is that of its mirror reflection in daylight. They and ε are means over polarisations. The film is free-standing and has that mean ε, and the sunlight is AM1.5G. The sphere is far smaller than the wavelength, and a value for a range is a mean over photon energy. The dip is the lowest clear local minimum from 390 to 750 nm, and its place is only rough.", "The lowest plasmon is taken as the first energy at which ε₁ rises through zero with an ε₂ under 2, or under 5 if that zero is sharp. The strongest peak of energy loss can lie far higher. Over 8 eV ε₁ often grazes zero, so the plasmon can be many eV wide, and another zero could have counted. Its energy hasn't been tested against measurement."], "structure": {"cell": {"a": 4.132, "c": 6.538}, "sites": [["Ti", "1a", 0, 0, 0], ["Rh", "1b", 0, 0, 0.5], ["Ga", "1c", 0.5, 0.5, 0], ["Ga", "4i", 0, 0.5, 0.286]], "relaxed_in": "r²SCAN", "starting_structure": "a calculated one from the Alexandria database"}, "values": {"unscreened_plasma_energy_of_free_electrons_eV": 5.23, "least_unscreened_plasma_energy_over_polarisations_eV": 4.13, "polarisation_of_plasmon_and_onset": "across c", "lowest_plasmon_eV": 15.15, "interband_onset_eV": null, "reflectance_percent": {"450 nm": 48, "550 nm": 53, "633 nm": 50, "650 nm": 49}, "permittivity_at_633_nm": {"ε1": 7.2, "ε2": 20}, "dip_in_reflectance": {"wavelength_nm": 450, "reflectance_percent": 48}, "interband_ε2": {"0.5 eV": 28, "0.75 eV": 29, "1 eV": 21, "1.25 eV": 20, "1.5 eV": 18, "2 eV": 20, "3 eV": 17, "5 eV": 11}, "colour_CIELAB": {"L*": 77, "a*": -3, "b*": 4, "C*": 5}, "sunlight_absorbed_by_an_opaque_piece_percent": 44, "daylight_through_a_10_nm_film_percent": 21, "width_of_hyperbolic_range_eV": 0.0, "absorption_of_a_small_sphere_in_water_um2_per_um3": {"400 to 700 nm": 12, "700 to 1350 nm": 6.3}, "mean_interband_ε2_from_800_to_2500_nm": 23}, "ground_state": {"method": "r²SCAN", "program": "dft", "energy_above_hull_meV_per_atom": 19, "magnetic_order": "none"}, "notes_on_the_results": {"notes": ["The free electrons' plasma energy is 5.23 eV (5.7 across c and 4.1 along c). The plasmon is given for light polarised across c, where the crystal conducts best. That polarisation's ε₁ first rises through zero at 1.66 eV, but with an ε₂ of 16 that is too damped to count as a plasmon. The lowest zero that is sharp, or has little loss, is the plasmon at 15.15 eV.", "Up to 8 eV, the mean ε₂ of the transitions between bands has a local peak of 22 at 2.2 eV. For light polarised across c, the ε₂ of the transitions between bands is already over 1 at 0.3 eV, the lowest energy that is looked at, so no onset is given. A clear window, in which it stays under 1 just above the plasmon, is looked for only where the plasmon lies under 5 eV.", "At 633 nm, depending on the polarisation, it reflects 49% across c and 52% along c, a contrast of 3 points.", "The absorption of a small sphere of it in water has no strong, clear peak between 0.5 and 5 eV, but rises to 48 μm² per μm³ by 5 eV. The sphere's plasmon needs ε₁ near −3.5 and a small ε₂.", "From 2.78 eV to 3.76 eV, ε₁ is negative for one polarisation and positive for another, and that is the widest of several such stretches. But to count as hyperbolic it has to be larger in size than ε₂ in both, and no such range is 0.05 eV wide. Within that stretch it comes nearest at 3.28 eV, where ε is 3.2 + 19i across c and −3.0 + 19i along c."]}, "run_times": {"this_property": ["r²SCAN single point with independent-particle optics (7 atoms, 512 k-points, 93 bands, k·p interpolation between the k-points): 67 s on 4 vCPUs (AMD EPYC)."]}}